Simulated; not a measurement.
{"formula": "Y4AlN3", "space_group": "P6_3/mmc", "property": "vacancy", "of": {"defect": "Y vacancy", "charge": 0}, "method": {"name": "r²SCAN supercell, relaxed in a fixed cell", "program": "dft", "known_error": "In 25 pure metals the vacancy's energy was 0.3 eV from the measured one on average and up to 1.1 eV off; no alloy or metallic compound was checked, and of magnetic compounds only two oxides, whose O vacancies were 0.3 and 0.9 eV too high."}, "notes": ["An element's sites are numbered in the order in which the structure lists them."], "structure": {"cell": {"a": 3.478, "c": 26.678}, "sites": [["Y", "4e", 0, 0, 0.1555], ["Y", "4f", "1/3", "2/3", 0.0517], ["Al", "2c", "1/3", "2/3", 0.25], ["N", "2a", 0, 0, 0], ["N", "4f", "1/3", "2/3", 0.6078]], "relaxed_in": "r²SCAN", "starting_structure": "a calculated one from the Open Quantum Materials Database"}, "values": {"formation_energy_with_its_atom_put_in_its_element_eV": null, "element_as": null, "change_of_net_moment_muB": null}, "ground_state": {"method": "r²SCAN", "program": "dft", "energy_above_hull_meV_per_atom": 86, "magnetic_order": "none"}, "notes_on_the_results": {"notes": ["Its energy isn't settled. The crystal itself has a lower form, into which the defect lets it relax. With the atom put back, the supercell of 112 atoms relaxes to 4 meV per atom under the crystal, or 0.49 eV in all. There Al has moved furthest, by 0.53 Å, and to within 0.1 Å the space group is P-6. In a metal, so small a gain may come from the sampling of k-points. In a supercell of 112 atoms that repeats every 9.2 Å, the calculation gave 3.46 eV for the vacancy on Y1, against hcp Y (space group P6_3/mmc, ferromagnetic in r²SCAN, unlike the real metal; the moments lower that metal by about 40 meV per Y atom). The vacancy is set against the supercell relaxed without it, which lies 0.49 eV under the undistorted crystal. A lone vacancy's energy in this crystal may be very different, so nothing here counts as a value. A learned potential (PET-OMat) finds the crystal itself ready to distort, as DFT does, so DFT started from the undistorted crystal. Other minima weren't looked for, and one may be lower."]}, "run_times": {"this_property": ["Choice of a supercell: 1 s on 16 vCPUs (Intel Xeon).", "The learned potential PET-OMat, relaxations of a supercell with a vacancy (111 atoms, 2 defect positions): 80 s on 16 vCPUs (Intel Xeon).", "r²SCAN relaxation in a fixed cell, 3 runs (9 k-points): from 73 s (112 atoms, 7 steps) to 93 s (111 atoms, 9 steps) on 16 vCPUs (AMD EPYC), summing to 4.1 min.", "r²SCAN single point (16 atoms, 1,029 k-points): 93 s on 16 vCPUs (AMD EPYC).", "r²SCAN single point (16 atoms, 63 k-points): 42 s on 4 vCPUs (Intel Xeon Platinum 8488C).", "r²SCAN single point, 2 runs (147 k-points): 3.6 min (112 atoms) and 5.1 min (111 atoms) on 16 vCPUs (AMD EPYC).", "Together these used 4.2 vCPU-hours.", "Its runs, timed or not, include those on the perfect crystal, but not any shared ones behind its element's energy."]}}